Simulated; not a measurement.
{"formula": "ZnAl2Te3Se", "space_group": "P1", "property": "Pockels effect", "method": {"name": "r²SCAN perturbation theory for χ⁽²⁾, the Raman tensors and the Born charges, and r²SCAN+rVV10 finite displacements for the vibrations at Γ, in a clamped cell at 0 K and at low optical frequency", "program": "The DFT code, with our own scripts for combining those by Veithen, Gonze and Ghosez's formula", "known_error": "In our tests on ten bulk crystals with gaps over 1.5 eV in r²SCAN, a main entry was typically 16% from the measured one and 0.6 to 1.3 times it, but three or four times off against films of AlN and GaN, and other entries were rougher."}, "notes": ["r is in Voigt's notation, with x along a, y along b and z normal to both. Symmetry gives the entries that aren't listed, and all change sign in the inverted crystal.", "Each largest value is over all polarisations of the light and directions of the field. The field's sense, which isn't given, is the one that makes r positive, and its parts' signs follow that.", "A field E changes the refractive index n by −n³rE/2.", "The electrons' and the ions' parts are given for the six largest entries only.", "The values leave out spin–orbit coupling.", "The remaining notes are on the crystal's structure and ground state.", "The gap in r²SCAN+rVV10 is typically 20 to 30% too narrow, by our tests.", "With spin–orbit coupling a gap in r²SCAN+rVV10 is usually too narrow, so it needn't be nearer the real one than the gap without."], "values": {"largest_r_pm_per_V": 3.89, "largest_n3r_pm_per_V": 72.2, "largest_n3r_over_the_permittivity_along_the_field_pm_per_V": 7.63, "of_the_largest_r": {"light_polarised": "at θ = 54° from z and φ = 52° from x", "field": "at θ = 51° from z and φ = 49° from x", "electrons_part_pm_per_V": 3.58, "ions_part_pm_per_V": 0.31, "clamped_permittivity_along_the_field": 9.46, "vibrations_that_give_most": [{"frequency_cm-1": 107, "part_pm_per_V": 0.46, "kinetic_energy": "91% on Te"}, {"frequency_cm-1": 66, "part_pm_per_V": 0.32, "kinetic_energy": "66% on Te and 21% on Zn"}, {"frequency_cm-1": 192, "part_pm_per_V": 0.29, "kinetic_energy": "48% on Zn, 35% on Se and 17% on Te"}]}, "r_pm_per_V": {"r41": -2.94, "r52": -2.92, "r63": -2.82, "r51": 0.56, "r23": -0.49, "r43": -0.49, "r22": -0.41, "r42": -0.34, "r32": -0.32, "r13": 0.24, "r33": -0.23, "r11": -0.23, "r21": -0.17, "r31": -0.15, "r62": -0.12, "r61": 0.08, "r12": 0.06, "r53": -0.05}, "electrons_parts_pm_per_V": {"r41": -2.68, "r52": -2.67, "r63": -2.69, "r51": 0.35, "r23": -0.43, "r43": -0.31}, "ions_parts_pm_per_V": {"r41": -0.26, "r52": -0.25, "r63": -0.12, "r51": 0.21, "r23": -0.06, "r43": -0.18}, "refractive_indices_for_light_polarised": {"at θ = 51° from z and φ = −62° from x": 2.624, "at θ = 80° from z and φ = 36° from x": 2.641, "at θ = 41° from z and φ = 137° from x": 2.669}}, "structure": {"cell": {"a": 5.896, "b": 5.9, "c": 7.099, "alpha": 114.45, "beta": 113.51, "gamma": 90.85}, "sites": [["Zn", "1a", 0, 0, 0], ["Al", "1a", 0.247, 0.719, 0.4838], ["Al", "1a", 0.4812, 0.4803, 0.0031], ["Te", "1a", 0.0933, 0.5858, 0.7297], ["Te", "1a", 0.6203, 0.1213, 0.7288], ["Te", "1a", 0.8624, 0.8787, 0.2656], ["Se", "1a", 0.3747, 0.3641, 0.2517]], "relaxed_in": "r²SCAN+rVV10", "starting_structure": "a calculated one from the Open Quantum Materials Database"}, "ground_state": {"method": "r²SCAN+rVV10", "program": "dft", "energy_above_hull_meV_per_atom": 13, "magnetic_order": "none"}, "notes_on_the_results": {"notes": ["The electrons' response keeps r²SCAN's own gap, which is about 2.1 eV on its k-mesh, though a mesh can miss the band edges. The cell is clamped, as above its acoustic resonances, so the part that a piezoelectric strain adds is left out.", "The product n³r is largest for about the same light and field as r.", "The ratio of n³r to the clamped permittivity along the field is largest for about the same light and field as r."]}, "run_times": {"this_property": ["r²SCAN DFPT Raman tensors and χ⁽²⁾ with their ground state (7 atoms, 4×4×4 k-mesh, 294-point k-mesh for the density and further k-points of its own for the field's response): 18 min on 16 vCPUs (Intel Xeon).", "r²SCAN+rVV10 finite-difference Γ-point phonons with their ground state (7 atoms, 96 k-points): 2.0 min on 16 vCPUs (AMD EPYC).", "r²SCAN DFPT permittivity and Born charges with their ground state (7 atoms, 96 k-points, 180-point k-mesh for the density and further k-points of its own for the field's response): 51 s on 16 vCPUs (AMD EPYC).", "Together these used 5.5 vCPU-hours."]}}